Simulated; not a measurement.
{"formula": "Co0.5Cu1.5MnSn", "space_group": "Fm-3m", "property": "random alloy", "of": {"alloy": "(Co1-xCux)2MnSn", "x": 0.75}, "method": {"name": "r²SCAN on a special quasirandom cell of 64 atoms, at 0 K and without the entropy of mixing", "program": "The DFT code, and icet 4.0 for the arrangement", "known_error": "We have no test on such alloys, and in our tests on eight alloys of two metals, the mixing energy missed the measured or fitted one by 17 meV per atom on average, and by 48 in Cu–Au."}, "notes": ["In our tests on metals, r²SCAN made strong magnets' moments 14% too large on average, and gave moments to many that have no magnetic order, which can also shift a mixing energy.", "The distances are means over each shared site's 8 nearest atoms.", "r²SCAN puts the magnetic metals Cr, Fe and Co too low in energy beside many of their compounds, so one that has been made can seem unstable, most of all where that element is among its competing phases. In our tests, the formation energies of CoSb, Co₂P, Zr₂Co, HfCo₂, FeGe, FeSi and Cr₃Si lay about 0.1 to 0.2 eV per atom above measured ones, but those of Pt's alloys with Cr or Fe (CrPt₃, FePt, FePt₃ and Fe₃Pt) lay about as far below. r²SCAN puts grey tin, the reference for Sn, about 0.1 eV per atom too far below white tin, the metal (against the real difference in Mehl et al., arXiv:2010.07168). So a metal's formation energy can be about 0.1 eV too high for each Sn atom, as our fit to measured intermetallics also finds, with a wide scatter. That changes its energy above the hull only where elemental Sn is a competing phase."], "values": {"mixing_energy_meV_per_atom": 4.2, "interaction_parameter_eV_per_shared_site": 0.045, "formation_energy_eV_per_atom": -0.025, "net_spin_moment_μB_per_atom": 1.18, "mean_sizes_of_spin_moments_in_atomic_spheres_μB": {"Co": 1.54, "Mn": 3.86}, "density_g_per_cm3": 8.53, "volume_Å3_per_atom": 14.53, "volume_above_vegards_law_percent": 0.5, "mean_nearest_neighbour_distances_Å": {"Co–Mn": 2.64, "Co–Sn": 2.65, "Cu–Mn": 2.67, "Cu–Sn": 2.67}}, "structure": {"cell": {"a": 6.149}, "sites": [[{"Co": 0.25, "Cu": 0.75}, "8c", 0.25, 0.25, 0.25], ["Mn", "4a", 0, 0, 0], ["Sn", "4b", 0.5, 0.5, 0.5]], "relaxed_in": "r²SCAN", "starting_structure": "one between the relaxed Co2MnSn and Cu2MnSn, both begun in the structure of Co2MnSn, which is a measured one from the Crystallography Open Database"}, "ground_state": {"method": "r²SCAN", "program": "dft", "energy_above_hull_meV_per_atom": 60}, "notes_on_the_results": {"notes": ["By a learned potential, Cu2MnSn would distort in this structure and gain 16 meV per atom. Its energy and volume leave that out, while the alloy's cell was free to distort, so the mixing energy may be too low, and the departure from Vegard's law may be the distortion's.", "Among measured and predicted phases the hull is of Mn2Co (I4/mmm), Cu and Sn, and lies 56 meV per atom below the end members in this structure, from which the mixing energy is taken.", "The mixing energy takes the end members on the cell's own k-points, and would be 4.3 meV per atom with them on their usual meshes. In our tests on small cells of metals, the k-points left errors of up to 4 meV per atom in the mixing energy.", "The cell's spins were started in the ferromagnetic order that was found for Cu2MnSn, but any on Co as they lie in Co2MnSn. No other start was tried, so a lower state may exist, and a real alloy's spins may be disordered. The mixing energy is taken from each end member's own lowest state, which for Co2MnSn is ferromagnetic.", "Cu2MnSn has no spin on some or all of the sites of Co, whose spins were started all parallel, which needn't be their own order.", "The structure is the supercell's average, in Co2MnSn's symmetry, and the atoms lie up to 0.12 Å from its sites. A learned potential took the relaxation's first steps, and DFT finished it.", "The formation energy is relative to ferromagnetic fcc Co (lower in r²SCAN than its usual form), fcc Cu, antiferromagnetic δ-Mn (lower in r²SCAN than its usual form) and grey Sn."]}, "run_times": {"this_property": ["r²SCAN single point, 10 runs (spin-polarised): from 4 s (4 atoms, 6×6×6 k-mesh) to 51 s (8 atoms, 864 k-points) on 4 vCPUs, summing to 3.0 min.", "r²SCAN relaxation, 4 runs (spin-polarised): from 6 s (4 atoms, 9×9×9 k-mesh, 4 steps) to 2.0 min (8 atoms, 392 k-points, 9 steps) on 4 vCPUs, summing to 2.9 min.", "r²SCAN relaxation (16 atoms, 200 k-points, spin-polarised, 5 steps): 18 s on 16 vCPUs (AMD EPYC).", "r²SCAN single point, 2 runs (spin-polarised, light settings): 29 s (4 atoms, 1,024 k-points) and 2.6 min (8 atoms, 512 k-points) on 4 vCPUs (Intel Xeon).", "r²SCAN single point with band energies (4 atoms, 16×16×16 k-mesh, bands at 145 k-points, spin-polarised): 16 s on 4 vCPUs (Intel Xeon 6975P-C).", "r²SCAN single point with density of states (4 atoms, 14×14×14 k-mesh, spin-polarised): 5 s on 16 vCPUs (AMD EPYC).", "r²SCAN+SOC single point with density of states (4 atoms, 14×14×14 k-mesh): 2.7 min on 4 vCPUs (AMD EPYC 9R45).", "The learned potential PET-OMat, first guess at the structure, which DFT may not use (4 atoms): 9 s on 4 vCPUs (Intel Xeon).", "r²SCAN single point, 7 runs (spin-polarised): from 3 s (4 atoms, 1,024 k-points, light settings) to 16 s (8 atoms, 720 k-points) on 4 vCPUs, summing to 71 s.", "r²SCAN single point, 5 runs (spin-polarised): from 13 s (16 atoms, 256 k-points, light settings) to 13 min (64 atoms, 5×5×5 k-mesh) on 16 vCPUs, summing to 14 min.", "r²SCAN relaxation (4 atoms, 9×9×9 k-mesh, spin-polarised, 5 steps): 10 s on 4 vCPUs (Intel Xeon).", "r²SCAN relaxation, 7 runs (spin-polarised): from 7 s (4 atoms, 15×15×15 k-mesh, 4 steps) to 13 min (64 atoms, 4×4×4 k-mesh, 7 steps) on 16 vCPUs (AMD EPYC), summing to 15 min.", "r²SCAN single point with band energies (4 atoms, 15×15×15 k-mesh, bands at 132 k-points, spin-polarised): 25 s on 4 vCPUs (Intel Xeon).", "The learned potential PET-OMat, relaxations of the shaken end members, with the choice of their supercell (64 atoms): 46 s on 4 vCPUs (Intel Xeon).", "icet and the learned potential PET-OMat, search for a special quasirandom structure, and its relaxation to start DFT from (64 atoms): 64 s on 4 vCPUs (Intel Xeon).", "Together these used 8.8 vCPU-hours.", "Of these, the runs added for a random alloy's supercell (methods run: r²SCAN, a learned potential) used 8.6 vCPU-hours.", "A calculation may also rest on runs that weren't added for it.", "Its runs, timed or not, include those on its pure end members."]}}